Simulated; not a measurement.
{"formula": "Ni3V2O8", "space_group": "Cmce", "property": "the elastic constants, and the bulk, shear and Young's moduli", "method": {"name": "small strains, starting from the crystal as relaxed in vdW-DF2", "program": "VASP 6.6.1", "run_in": "vdW-DF2", "as_run": ["VASP strained the relaxed crystal, in vdW-DF2."], "in_general": "The cell is strained slightly along each independent direction, its atoms are relaxed, and the elastic constants are read from the stresses, in the ground state's own method and magnetic order. The moduli are Hill's means for a dense polycrystal at 0 K. They say how a perfect crystal gives at first, and nothing of when it yields or breaks. Our DFT code, VASP or ABINIT gives the forces and stresses, and our own scripts fit the constants to them. Outside our DFT code they also relax the atoms, and they correct VASP's stress for its cutoff."}, "notes": ["VASP strained the relaxed crystal, in vdW-DF2."], "structure": {"cell": {"a": 6.071, "b": 11.685, "c": 8.406}, "sites": [["Ni", "4a", 0, 0, 0], ["Ni", "8e", 0.25, 0.1315, 0.25], ["V", "8f", 0, 0.1243, 0.6185], ["O", "8f", 0, -0.0008, 0.2456], ["O", "8f", 0, 0.2481, 0.2293], ["O", "16g", 0.2333, 0.1182, 0.4983]], "relaxed_in": "vdW-DF2", "starting_structure": "a measured one from the Crystallography Open Database"}, "values": {"bulk_modulus_in_GPa": 118, "shear_modulus_in_GPa": 59, "Young's_modulus_in_GPa": 151}, "notes_on_the_results": {"notes": ["Elastic constants in GPa (atoms relaxed under strains of about 1%, x along a and y in the plane of a and b, averaged over magnetic domains): C₁₁ = 185, C₁₂ = 73.4, C₁₃ = 79.7, C₂₂ = 207, C₂₃ = 83.2, C₃₃ = 197, C₄₄ = 56.8, C₅₅ = 65.0, C₆₆ = 54.3.", "A polycrystal, by Hill's mean: bulk modulus 118 GPa, shear modulus 58.6 GPa, Young's modulus 151 GPa, Poisson's ratio 0.29."]}, "run_times": {"this_calculation": ["The learned potential PET-OMat, finite-difference Hessian to precondition DFT's relaxation, 9 runs (26 atoms): 16 to 20 s each on 4 vCPUs (AMD EPYC), summing to 2.7 min.", "VASP, vdW-DF2 relaxation in a fixed cell for the elastic constants, 9 runs (26 atoms, 72 k-points, spin-polarised): from 13 min (2 steps) to 49 min (6 steps) on 32 vCPUs, summing to 3.9 h.", "Together these used 124 vCPU-hours."]}}